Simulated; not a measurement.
{"material": "amorphous Ga₂₉Se₅₅S₁₆", "family": "infrared chalcogenide glasses", "design": {"base": "Se", "second": "S", "second_percent": 16, "third": "Ga", "third_percent": 29, "fourth": null, "fourth_percent": 0}, "nominal_atomic_percent": {"Ga": 29.0, "S": 16.0, "Se": 55.0}, "method": "One cell of this glass. A learned potential (a NEP) made a melt of about 100 atoms at 1400 K. The DFT code then cooled it on r²SCAN+rVV10's own forces, from 1200 to 300 K at 14 K/ps under 0.3 GPa, at Γ, with large-core PAW datasets, a cutoff of 300 eV, a smearing of 0.15 eV, steps of 7 fs and a loose convergence of the electrons. It then relaxed the atoms and the volume at 0 K, with its usual datasets. One cell's values scatter about the glass's. The load was chosen to bring six trial glasses near their measured densities when a learned potential cooled them. So fast a quench leaves more disorder than a real glass has, and the composition may really crystallise or unmix. The DFT code calculated the cells in r²SCAN+rVV10 at Γ, without spin. A cell counts as relaxed if no force is over 0.15 eV/Å. A learned potential proposes how the ions follow a strain or a field, and directions in which it slides are pinned. That can leave one cell's modulus a fifth too high. The moduli are Voigt's averages, an upper bound. Neighbours are counted within 0.4 Å of the sum of their covalent radii but not across four-membered rings, and their means are over the atoms. The mean bond length averages each kind of bond's median. The formation energy is from the elements' crystals, in the same build and at the same cutoff but on their own k-meshes, with no correction. The electrons' responses are plain r²SCAN's. ε∞ and the Born charges are by perturbation theory, on a shifted 2×2×2 mesh. The spectrum is the DFT code's, of independent electrons on a 2×2×2 mesh, with the empty bands raised by HSE06's shift. Tauc's line is fitted where α is 100,000 to 400,000 per cm. The index is at 1550 nm, from that spectrum alone. The index leaves out the defects' absorption, below the Tauc gap or under 0.25 eV in r²SCAN. From that cut up to the foot of the range of Tauc's fit, or to 0.2 eV above the cut if that is higher, ε₂ is capped by a curve of Tauc's form, (1 − cut/E)², which is scaled to meet the spectrum there, so that ε₂ falls to zero with no step. That shape is a choice. The cut, and the share of ε₂ that the cap keeps, are the whole glass's. A nearly gapless cell's index can be a fifth from the others'. The gap between a cell's HSE06 levels is left out where its gap at Γ in r²SCAN+rVV10 is under 0.25 eV, as such a cell may have a lower state with spin.", "check_against_measurements": "None of these values has been checked against measurements.", "atoms_in_the_cell": {"Ga": 28, "S": 16, "Se": 54}, "density_g_per_cm3": 4.146, "youngs_modulus_gpa": null, "mean_coordination": 2.857, "mean_bond_length_angstrom": 2.383, "formation_energy_ev_per_atom": -0.393, "refractive_index": 2.445, "tauc_gap_ev": 1.834, "bulk_modulus_gpa": null, "shear_modulus_gpa": null, "hse06_gap_between_levels_at_gamma_ev": null, "failures": ["It gave no response to a field. Its gap in r²SCAN is under 0.25 eV, at Γ or on a 2×2×2 mesh, which is too narrow for a response to a field."], "structure_relaxed_by_dft": {"cubic_cell_side_angstrom": 13.917, "positions_angstrom": {"Ga": [[0.346, 10.231, 13.34], [0.518, 13.573, 11.367], [11.327, 2.006, 2.066], [3.686, 2.908, 4.288], [0.614, 3.193, 9.432], [3.735, 1.036, 12.546], [9.032, 11.397, 5.912], [5.517, 3.192, 7.615], [2.733, 12.149, 13.407], [11.581, 11.134, 10.779], [11.754, 9.873, 3.919], [0.403, 3.893, 4.67], [6.732, 3.799, 12.513], [5.955, 9.289, 4.793], [11.28, 5.846, 4.177], [13.513, 7.325, 11.367], [5.842, 1.005, 9.657], [9.77, 13.829, 13.081], [11.514, 5.247, 7.485], [11.014, 10.357, 0.482], [9.541, 4.153, 13.228], [9.636, 8.263, 6.16], [7.442, 0.352, 7.208], [7.645, 10.763, 0.216], [12.469, 0.826, 8.302], [9.298, 13.099, 2.825], [2.409, 5.008, 12.027], [8.17, 12.148, 10.285]], "S": [[6.397, 12.803, 8.808], [2.113, 4.963, 9.686], [7.827, 6.35, 5.855], [3.052, 0.724, 4.135], [5.535, 5.324, 8.31], [9.182, 9.181, 0.162], [3.664, 3.802, 2.168], [6.732, 9.067, 11.025], [4.672, 5.069, 12.568], [3.502, 7.092, 2.576], [11.271, 12.066, 12.854], [4.792, 5.52, 2.48], [4.951, 8.224, 11.367], [7.839, 12.042, 4.161], [12.856, 9.082, 0.716], [7.444, 2.228, 8.497]], "Se": [[5.715, 9.878, 1.354], [11.299, 2.264, 9.881], [13.675, 9.784, 10.98], [9.502, 1.47, 3.403], [1.991, 2.715, 13.006], [0.369, 12.764, 13.652], [2.24, 0.607, 2.137], [10.569, 7.297, 8.143], [7.651, 5.896, 7.988], [6.891, 8.423, 2.792], [6.016, 1.428, 12.026], [7.592, 9.598, 6.711], [0.381, 4.547, 2.364], [2.827, 7.42, 4.707], [0.068, 2.12, 11.634], [2.916, 13.197, 11.071], [0.138, 9.351, 3.676], [11.321, 11.776, 2.462], [10.058, 3.469, 6.742], [9.252, 4.558, 4.9], [7.651, 3.814, 0.761], [12.413, 4.394, 9.592], [9.54, 13.156, 7.515], [3.761, 11.369, 6.484], [11.006, 1.96, 13.58], [1.46, 11.7, 6.299], [6.539, 11.164, 11.927], [13.319, 0.845, 2.706], [2.655, 9.852, 13.679], [11.263, 5.821, 13.542], [0.748, 6.685, 9.241], [13.531, 1.622, 4.915], [9.63, 10.324, 9.744], [11.188, 10.376, 6.177], [8.038, 13.143, 0.71], [4.183, 13.685, 0.694], [3.872, 1.834, 8.641], [0.697, 1.656, 7.709], [11.928, 4.489, 2.258], [10.16, 7.914, 3.719], [5.967, 2.99, 5.212], [4.644, 7.647, 6.078], [9.077, 0.33, 10.888], [11.31, 0.342, 6.269], [0.686, 9.508, 5.987], [4.394, 11.057, 4.247], [2.458, 4.275, 5.805], [8.478, 4.418, 11.088], [11.129, 7.043, 11.536], [13.103, 12.71, 9.552], [1.01, 6.503, 13.116], [5.08, 7.12, 13.333], [13.091, 5.814, 5.719], [6.562, 0.617, 5.032]]}}, "notes_on_the_results": {"why_null": "Values of hse06_gap_between_levels_at_gamma_ev that aren't known to be sound are left out. Values of youngs_modulus_gpa, bulk_modulus_gpa and shear_modulus_gpa that aren't known to be sound are left out."}, "run_times": ["melt and quench on a learned NEP in LAMMPS, and an anneal on PET-MAD-S 1.6, of which only 4 hot melts are used here, 6 runs (98 to 102 atoms): 715 to 1,425 s each on 4 vCPUs (AMD EPYC, Intel Xeon).", "r²SCAN+rVV10 dynamics in the DFT code, for one of a quench's four stages, 16 runs (98 to 102 atoms): 238 to 384 s each on one H100.", "r²SCAN+rVV10 relaxation, 4 runs (98 to 102 atoms): 93 to 295 s each on 8 vCPUs (AMD EPYC, Intel Xeon).", "r²SCAN optical spectrum and HSE06 levels in the DFT code, 4 runs (98 to 102 atoms): 130 to 343 s each on 16 vCPUs (AMD EPYC, Intel Xeon).", "r²SCAN+rVV10 elastic constants in the DFT code, with the ions' moves proposed by the learned potential PET-MAD-S 1.6, 4 runs (98 to 102 atoms): 173 to 313 s each on 16 vCPUs (AMD EPYC).", "r²SCAN response to a field in the DFT code, 3 runs (98 to 102 atoms): 20 to 21 s each on one H100.", "r²SCAN+rVV10 force constants in the DFT code, along moves proposed by the learned potential PET-MAD-S 1.6, 3 runs (98 to 102 atoms): 138 to 264 s each on 16 vCPUs (AMD EPYC, Intel Xeon)."]}